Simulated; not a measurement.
{"formula": "SrRhSbO6", "space_group": "P312", "property": "Bader charges", "method": {"name": "r²SCAN, with Bader's analysis of the density", "program": "our DFT code", "known_error": "In our tests on over 100 crystals, our DFT code's and VASP's mean charges of an element differed by 0.01 e in the median, and by about 0.3 e at most, in perchlorates, where our DFT code's match a calculation with all the electrons."}, "notes": ["A Bader charge is not an oxidation state: in a salt it's usually smaller, and in an alloy it also counts how the atoms share the space.", "Our own script averages the atoms' charges, and gives any maximum of the density on a bond between two like atoms of a non-metal or metalloid to those atoms.", "The values leave out spin–orbit coupling.", "The remaining notes are on the crystal's structure and ground state.", "The ground state's two gaps alone don't show whether spin–orbit coupling has inverted the bands.", "The magnetic orders were compared without spin–orbit coupling, which is strong on Rh, and can change which is lowest.", "r²SCAN can choose the wrong magnetic order, or give one to a crystal that really has none."], "caution": "The crystal's structure or ground state is in some doubt; see the notes after the results.", "values": {"mean_charges_e": {"Sr": 1.72, "Rh": 1.84, "Sb": 3.01, "O": -1.1}, "mean_basin_volumes_Å3": {"Sr": 17.8, "Rh": 10.3, "Sb": 9.2, "O": 15.1}}, "structure": {"cell": {"a": 5.234, "c": 5.391}, "sites": [["Sr", "1a", 0, 0, 0], ["Rh", "1d", "1/3", "2/3", 0.5], ["Sb", "1f", "2/3", "1/3", 0.5], ["O", "6l", 0.0049, 0.3805, 0.2962]], "relaxed_in": "r²SCAN", "starting_structure": "a calculated one from the Alexandria database"}, "ground_state": {"method": "r²SCAN", "program": "our DFT code", "energy_above_hull_meV_per_atom": 82, "magnetic_order": "antiferromagnetic"}, "notes_on_the_results": {"notes": ["The remaining notes are on the crystal's structure and ground state.", "Without a U, the gap in r²SCAN of a compound with moments on an open d shell can be several times too narrow."]}, "run_times": {"this_property": ["Our DFT code, r²SCAN single point with Bader charges (18 atoms, 500 k-points, spin-polarised): 28 s on 16 vCPUs (AMD EPYC)."]}}